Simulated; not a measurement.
{"formula": "DyCuW2O8", "space_group": "P-1", "property": "Seebeck coefficient against doping and temperature", "of": {"carriers": "electrons"}, "method": {"name": "Boltzmann equation at a constant relaxation time, on r²SCAN's bands with spin–orbit coupling", "program": "VASP 6.6.1 and BoltzTraP2 26.3.1", "known_error": "In our only tests with gaps over 1 eV in r²SCAN, on three oxides and TiCoSb, whose gaps reach 2.2 eV, it fell short of all 14 measured coefficients, typically by a third."}, "notes": ["The bands are VASP's, with its own PAW files, since our DFT code can't give spin–orbit coupling with the PAW files that we made to hold 4f in the core. So their gap without the coupling can differ from the ground state's.", "Each mass is that of one parabolic band with as many electrons and the same conductivity or Seebeck coefficient. Those are of the electrons alone, and count the undoped crystal's own among them.", "The values without an axis are for grains of all orientations side by side. In so low a symmetry the axes are the conductivity's principal ones, which are found anew at each doping and temperature.", "While one sign of carrier conducts, the coefficient depends on how the relaxation time changes with energy, and not on its length. The second set of values has scattering in proportion to the density of states, which in doped crystals missed measurements by more, nearly always falling short, and sometimes had the wrong sign.", "The highest power factor is sought among the dopings of 10¹⁷ to 10²¹ per cm³ that give the coefficient the carriers' own sign, and leave the Fermi level within 0.5 eV of the gap.", "Doping only moves the Fermi level in the static crystal's bands, which is crude at 10²¹ per cm³. Phonon drag and polarons are left out, and whether the crystal can be so doped or so heated isn't calculated.", "The remaining notes are on the crystal's structure and ground state.", "Dy is calculated as trivalent, with its 4f electrons held in the core, so their moment and levels are left out. Its PAW file is pslibrary's, regenerated with an added f projector that was set by agreement with VASP.", "r²SCAN binds monovalent Cu in oxides too weakly against divalent Cu and the metal, by about 0.1 eV for each Cu atom in our test against measurement. So it makes Cu₂O unstable against CuO and Cu, though the real one is stable.", "r²SCAN puts Cu's and Ag's filled d levels too high, so such a compound's gap is typically 0.8 to 1.5 eV too narrow, and can close.", "The ground state's values with spin–orbit coupling are our DFT code's without it, plus the changes that VASP finds in r²SCAN, since our DFT code can't add it with our PAW files that hold 4f electrons in the core."], "caution": "Some of these results are doubtful; see the notes after them.", "values": {"net_doping_per_cm3": [1e+18, 1e+19, 1e+20, 1e+21], "seebeck_coefficient_microvolt_per_K": {"300 K": [-627, -429, -234, -75], "600 K": [-707, -509, -312, -128], "900 K": [-709, -551, -353, -161]}, "seebeck_coefficient_with_scattering_by_density_of_states_microvolt_per_K": {"300 K": [-592, -395, -201, -39], "600 K": [-662, -464, -266, -79], "900 K": [-679, -504, -306, -112]}, "seebeck_coefficient_by_axis_microvolt_per_K": {"best conducting": {"300 K": [-623, -425, -230, -73], "600 K": [-703, -505, -308, -128], "900 K": [-705, -549, -352, -160]}, "second": {"300 K": [-628, -430, -234, -70], "600 K": [-701, -503, -306, -116], "900 K": [-721, -540, -342, -146]}, "third": {"300 K": [-649, -451, -257, -96], "600 K": [-739, -541, -344, -157], "900 K": [-692, -584, -387, -194]}}, "conductivity_over_relaxation_time_1e18_per_ohm_m_s": {"300 K": [0.015, 0.15, 1.5, 13], "600 K": [0.013, 0.13, 1.3, 11], "900 K": [0.011, 0.1, 1.0, 8.9]}, "conductivity_over_relaxation_time_by_axis_1e18_per_ohm_m_s": {"best conducting": {"300 K": [0.024, 0.24, 2.4, 20], "600 K": [0.02, 0.2, 2.0, 17], "900 K": [0.017, 0.16, 1.5, 13]}, "second": {"300 K": [0.017, 0.17, 1.7, 14], "600 K": [0.015, 0.14, 1.4, 12], "900 K": [0.012, 0.11, 1.1, 9.1]}, "third": {"300 K": [0.0045, 0.046, 0.46, 5.1], "600 K": [0.0048, 0.048, 0.48, 4.8], "900 K": [0.005, 0.044, 0.44, 4.2]}}, "undoped_seebeck_coefficient_microvolt_per_K": {"600 K": -579, "900 K": -439}, "undoped_seebeck_coefficient_with_scattering_by_density_of_states_microvolt_per_K": {"600 K": -780, "900 K": -568}, "undoped_seebeck_coefficient_by_axis_microvolt_per_K": {"best conducting": {"600 K": -549, "900 K": -412}, "second": {"600 K": -980, "900 K": -698}, "third": {"600 K": 12, "900 K": -111}}, "undoped_conductivity_over_relaxation_time_1e18_per_ohm_m_s": {"600 K": 3.7e-05, "900 K": 0.0037}, "undoped_conductivity_over_relaxation_time_by_axis_1e18_per_ohm_m_s": {"best conducting": {"600 K": 5.7e-05, "900 K": 0.0056}, "second": {"600 K": 3.4e-05, "900 K": 0.0033}, "third": {"600 K": 2e-05, "900 K": 0.0021}}, "undoped_carriers_of_each_sign_per_cm3": {"600 K": 2100000000000000.0, "900 K": 2.7e+17}, "fermi_level_above_the_conduction_band_bottom_eV": {"300 K": [-0.13, -0.07, 0.0, 0.11], "600 K": [-0.31, -0.19, -0.07, 0.09], "900 K": [-0.51, -0.34, -0.16, 0.04]}, "conductivity_mass_in_electron_masses": {"300 K": [1.8, 1.8, 1.9, 2.2], "600 K": [2.2, 2.2, 2.2, 2.5], "900 K": [2.7, 2.7, 2.8, 3.2]}, "seebeck_mass_in_electron_masses": {"300 K": [2.8, 2.8, 2.8, 2.6], "600 K": [2.6, 2.6, 2.6, 2.4], "900 K": [2.4, 2.4, 2.4, 2.3]}, "highest_power_factor_over_relaxation_time_1e10_W_per_m_K2_s": {"300 K": 9.7, "600 K": 20, "900 K": 23}, "doping_at_that_power_factor_per_cm3": {"300 K": 3e+20, "600 K": 6e+20, "900 K": 7e+20}, "seebeck_coefficient_at_that_power_factor_microvolt_per_K": {"300 K": -153, "600 K": -171, "900 K": -186}, "gap_of_these_bands_eV": 1.29}, "structure": {"cell": {"a": 5, "b": 6.012, "c": 6.029, "alpha": 109.62, "beta": 91.91, "gamma": 113.22}, "sites": [["Dy", "1a", 0, 0, 0], ["Cu", "1f", 0.5, 0, 0.5], ["W", "2i", 0.2436, 0.4797, 0.6715], ["O", "2i", 0.0061, 0.2544, 0.7868], ["O", "2i", 0.0327, 0.6936, 0.6687], ["O", "2i", 0.4563, 0.2954, 0.5238], ["O", "2i", 0.4907, 0.2661, 0.0711]], "relaxed_in": "r²SCAN", "starting_structure": "a calculated one from the Materials Project"}, "ground_state": {"method": "r²SCAN", "program": "our DFT code", "energy_above_hull_meV_per_atom": 27, "magnetic_order_without_4f_moments": "none"}, "notes_on_the_results": {"notes": ["The undoped crystal's own electrons and holes change the coefficient by 10 μV/K or more up to 10¹⁸ per cm³ at 900 K, and the second set's often at heavier doping and lower temperature too. Those values hang on the gap, and on giving electrons and holes the same relaxation time. r²SCAN usually makes a gap too narrow. In our DFT code and without spin–orbit coupling, HSE06 gives these bands a gap of 2.37 eV.", "The bands have a gap of 1.29 eV, against a gap of 1.33 eV without spin–orbit coupling. The 4f electrons of Dy are held in the core. That leaves out their moments, which would scatter the carriers, and their levels, which may lie in the gap and trap them.", "Within 0.3 eV of their bottom, the conduction bands have minima at the zone-boundary point k = (0, 0.5, −0.5) (one valley). Here k is in the reciprocal axes of the conventional cell. Valleys with a barrier of under 15 meV between them count as one. Where two bands cross, the interpolation can make the crossing look like a valley.", "The sums count the calculated bands' states within 1.2 eV of the band edges, with BoltzTraP2's limit on the Fermi function's argument (fd._FD_XMAX) set to 60. For the second set, our script finds the mean squared velocity at each energy in bins of 0.005 meV, on up to eight randomly shifted k-meshes.", "BoltzTraP2 interpolated the bands from 324 k-points that symmetry leaves distinct, and misses further points near the edges by about 1 meV. As a check, the sums were repeated with those further points in the interpolation, with other random shifts. That changes the given tables of Seebeck coefficients and conductivities by 1% or less, with a coefficient's size taken as at least 86 μV/K and at most 500.", "The undoped values hang on the gap, and the coefficient above all on the assumption that electrons and holes have the same relaxation time. At 600 K they hold only for a perfect crystal, since a real one's defects can outnumber so few carriers. At 300 K so few carriers cross the gap that they aren't given."]}, "run_times": {"this_property": ["VASP, r²SCAN single point (12 atoms, 36 k-points, light settings): 98 s on 4 vCPUs (Intel Xeon).", "VASP, r²SCAN single point (12 atoms, 150 k-points): 1.9 min on 16 vCPUs (AMD EPYC).", "VASP, r²SCAN single point with band energies (12 atoms, 64 k-points, bands at 331 k-points): 5.6 min on 16 vCPUs (Intel Xeon).", "VASP, r²SCAN+SOC single point with band energies, 2 runs (12 atoms, 64 k-points): 29 min (bands at 128 k-points) and 54 min (bands at 236 k-points) on 16 vCPUs (AMD EPYC).", "BoltzTraP2, band interpolation and Boltzmann transport, 2 runs (12 atoms, 10 bands): 15 s (324 irreducible k-points) and 15 s (364 irreducible k-points) on 4 vCPUs (AMD EPYC).", "BoltzTraP2, band interpolation and search for valleys (12 atoms, 10 bands, 324 irreducible k-points): 2 s on 4 vCPUs (AMD EPYC).", "Together these used 25 vCPU-hours."]}}